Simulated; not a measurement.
{"formula": "Y8InSb3Te4", "space_group": "R-3m", "property": "Mössbauer parameters", "of": {"nucleus": "121Sb"}, "method": {"name": "r²SCAN+rVV10", "program": "dft", "known_error": "In our tests its isomer shifts missed 16 measured ones by 0.5 mm/s on average, and its quadrupole couplings missed 83 measured ones of various elements, three of them Sb's, by 10% in the median."}, "notes": ["The parameters are for atoms at rest. Velocities are for the γ ray of 37.13 keV. The coupling is eQVzz, for the ground level's tabulated quadrupole moment Q of −543 mb (Stone, IAEA, INDC(NDS)-0833, 2021).", "The isomer shift is against InSb, from the density at the nucleus by a straight line that is fitted to the measured shifts of 16 sites. In our tests that line put InSb itself at +0.47 mm/s, and not at zero. How well it ranks similar crystals hasn't been tested.", "Spin–orbit coupling is left out, which can move the gradients at and beside In, Sb and Te. In our tests it moved some heavy elements' by next to nothing, and Bi's in Bi₂Se₃ by over half."], "caution": "Some of these results are doubtful; see the notes after them.", "values": {"sites": {"Sb": {"isomer_shift_mm_per_s": 1.65, "quadrupole_coupling_mm_per_s": -0.81, "Vzz_1e21_V_per_m2": 1.85, "asymmetry": 0.72, "Vzz_axis": "at 48° to its shortest bond (to Y)"}}}, "structure": {"cell": {"a": 8.73, "c": 21.434}, "sites": [["Y", "6c", 0, 0, 0.2541], ["Y", "18h", 0.1641, 0.8359, 0.079], ["In", "3a", 0, 0, 0], ["Sb", "9e", 0.5, 0, 0], ["Te", "3b", 0, 0, 0.5], ["Te", "9d", 0.5, 0, 0.5]], "relaxed_in": "r²SCAN+rVV10", "starting_structure": "a calculated one from the Alexandria database"}, "ground_state": {"method": "r²SCAN+rVV10", "program": "dft", "energy_above_hull_meV_per_atom": 12, "magnetic_order": "none"}, "notes_on_the_results": {"notes": ["At Sb, a coarser mesh of k-points changes the quadrupole coupling by 0.05 mm/s.", "By Löwdin's projections, Sb's valence shell holds 1.51 s and 4.00 p electrons, of which the p orbital along the axis of Vzz holds 1.35 electrons, and the two across it 1.33 each on average. These counts move charge from anions to cations, so they compare only between sites with like neighbours, and to about 0.03 electron. In our tests an imbalance of under 0.2 electron followed the gradient poorly. In a few test crystals an s electron was worth about −19 mm/s of shift, and a p electron +1."]}, "run_times": {"this_property": ["r²SCAN+rVV10 single point with electric field gradients, 2 runs (16 atoms): 15 s (6×6×6 k-mesh) and 19 s (432 k-points) on 16 vCPUs (AMD EPYC).", "r²SCAN+rVV10 single point (16 atoms, 8×8×8 k-mesh): 38 s on 16 vCPUs (AMD EPYC).", "Together these used 19 vCPU-minutes."]}}